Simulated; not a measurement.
{"formula": "HfIrBi", "space_group": "F-43m", "property": "Seebeck coefficient against doping and temperature", "of": {"carriers": "holes"}, "method": {"name": "Boltzmann equation at a constant relaxation time, on HSE06's bands with spin–orbit coupling, as our own script fitted them to its levels and r²SCAN's", "program": "The DFT code and BoltzTraP2 26.3.1", "known_error": "In our tests on five undoped semimetals at 300 K, it had the wrong sign in two, and missed the measured coefficients by 8 to 79 μV/K, while it gave another, Fe₂VAl, a false gap of about 1 eV. In later tests with the DFT code on ScAs and WSi₂, whose bands overlap by over 1 eV, it had the right signs, and missed their small coefficients by up to 7 μV/K. In our tests on 16 doped crystals with gaps under 1 eV in r²SCAN, it missed 66 measured coefficients by 20 μV/K in the median, and nine in ten by under 70."}, "notes": ["BoltzTraP2 interpolated the bands from 82 k-points that symmetry leaves distinct, and misses further points near the edges by about 2 meV.", "The undoped values hang on the gap, and the coefficient above all on the assumption that electrons and holes have the same relaxation time.", "Each mass is that of one parabolic band with as many holes and the same conductivity or Seebeck coefficient. Those are of the holes alone, and count the undoped crystal's own among them.", "While one sign of carrier conducts, the coefficient depends on how the relaxation time changes with energy, and not on its length. The second set of values has scattering in proportion to the density of states, which in doped crystals missed measurements by more, nearly always falling short, and sometimes had the wrong sign.", "Doping only moves the Fermi level in the static crystal's bands, which is crude at 10²¹ per cm³. Phonon drag and polarons are left out, and whether the crystal can be so doped or so heated isn't calculated."], "caution": "Some of these results are doubtful; see the notes after them.", "structure": {"cell": {"a": 6.417}, "sites": [["Hf", "4a", 0, 0, 0], ["Ir", "4c", 0.25, 0.25, 0.25], ["Bi", "4b", 0.5, 0.5, 0.5]], "relaxed_in": "r²SCAN", "starting_structure": "a calculated one from the Alexandria database"}, "values": {"net_doping_per_cm3": [1e+18, 1e+19, 1e+20, 1e+21], "seebeck_coefficient_microvolt_per_K": {"300 K": [-13, 175, 103, 36], "600 K": [-32, 76, 171, 73], "900 K": [-28, 23, 198, 108]}, "seebeck_coefficient_with_scattering_by_density_of_states_microvolt_per_K": {"300 K": [-43, -111, 11, 4], "600 K": [-32, -55, -85, 12], "900 K": [-32, -41, -86, 12]}, "conductivity_over_relaxation_time_1e18_per_ohm_m_s": {"300 K": [0.44, 0.65, 4.8, 38], "600 K": [1.3, 1.2, 4.7, 38], "900 K": [2.5, 2.3, 4.8, 36]}, "undoped_seebeck_coefficient_microvolt_per_K": {"300 K": -49, "600 K": -43, "900 K": -33}, "undoped_seebeck_coefficient_with_scattering_by_density_of_states_microvolt_per_K": {"300 K": -30, "600 K": -29, "900 K": -31}, "undoped_conductivity_over_relaxation_time_1e18_per_ohm_m_s": {"300 K": 0.49, "600 K": 1.3, "900 K": 2.5}, "undoped_carriers_of_each_sign_per_cm3": {"300 K": 1.1e+18, "600 K": 4.9e+18, "900 K": 1.2e+19}, "fermi_level_below_the_valence_band_top_eV": {"300 K": [-0.06, -0.01, 0.09, 0.36], "600 K": [-0.12, -0.07, 0.06, 0.34], "900 K": [-0.16, -0.13, 0.02, 0.32]}, "conductivity_mass_in_electron_masses": {"300 K": [0.53, 0.54, 0.58, 0.74], "600 K": [0.59, 0.59, 0.61, 0.75], "900 K": [0.63, 0.63, 0.65, 0.77]}, "seebeck_mass_in_electron_masses": {"300 K": [0.75, 0.75, 0.81, 1.2], "600 K": [0.83, 0.83, 0.87, 1.2], "900 K": [0.93, 0.93, 0.97, 1.3]}, "highest_power_factor_over_relaxation_time_1e10_W_per_m_K2_s": {"300 K": 5.1, "600 K": 20, "900 K": 43}, "doping_at_that_power_factor_per_cm3": {"300 K": 1e+20, "600 K": 1e+21, "900 K": 1e+21}, "seebeck_coefficient_at_that_power_factor_microvolt_per_K": {"300 K": 105, "600 K": 73, "900 K": 108}, "with_a_coefficient_of_at_least_100_microvolt_per_K": {"highest_power_factor_over_relaxation_time_1e10_W_per_m_K2_s": {"600 K": 17}, "doping_at_that_power_factor_per_cm3": {"600 K": 4e+20}, "seebeck_coefficient_at_that_power_factor_microvolt_per_K": {"600 K": 100}}, "gap_of_these_bands_eV": 0.0}, "ground_state": {"method": "r²SCAN", "program": "dft", "energy_above_hull_meV_per_atom": 0, "magnetic_order": "none"}, "notes_on_the_results": {"notes": ["The bands are r²SCAN's, corrected by a fit to HSE06's own levels at 65 k-points. Near the edges the fit misses a point that is left out of it by about 10 meV, on average.", "The bands have next to no gap or overlap, against next to no gap or overlap in r²SCAN with spin–orbit coupling. A narrow gap or an overlap can change much with the method, and these results with it.", "Within 0.3 eV of their top, the valence bands have maxima at Γ (one valley) and at Γ (one valley, 0.10 eV lower).", "If the real crystal has a gap, even HSE06 may leave it too narrow or closed, since the structure was relaxed without one, which can move the bonds that set it.", "The undoped crystal's own electrons and holes change the coefficient by 10 μV/K or more up to 10¹⁹ per cm³ at 300 K, up to 10¹⁹ at 600 K and up to 10²⁰ at 900 K, and the second set's often at heavier doping and lower temperature too. Those values, of which some even have their sign reversed, hang on the gap, and on giving electrons and holes the same relaxation time.", "The highest power factor is sought among the dopings of 10¹⁷ to 10²¹ per cm³ that give the coefficient the carriers' own sign, and leave the Fermi level within 0.5 eV of the gap. At 600 and 900 K it is still rising at one of those limits. At 600 K its coefficient is under 100 μV/K in size, so the carriers' own conduction of heat would leave a poor thermoelectric.", "The remaining notes are on the crystal's structure and ground state.", "The ground state's bands, in r²SCAN, touch or overlap only slightly, and that functional can close a real gap."]}, "run_times": {"this_property": ["r²SCAN+SOC single point with band energies, 5 runs (3 atoms, 9×9×9 k-mesh): from 16 s (bands at 10 k-points) to 26 s (bands at 47 k-points) on 4 vCPUs (Intel Xeon), summing to 97 s.", "Gaussian-process model of a hybrid's correction to the bands, 4 runs: 1 to 2 s each on 4 vCPUs (Intel Xeon), summing to 5 s.", "HSE06+SOC single point with band energies, 3 runs (3 atoms, 5×5×5 k-mesh, light settings): from 21 s (bands at 17 k-points) to 31 s (bands at 21 k-points) on 16 vCPUs, summing to 73 s.", "BoltzTraP2, band interpolation and Boltzmann transport (3 atoms, 8 bands, 82 irreducible k-points): 11 s on 4 vCPUs (Intel Xeon).", "BoltzTraP2, band interpolation and search for valleys (3 atoms, 8 bands, 82 irreducible k-points): 10 s on 4 vCPUs (Intel Xeon).", "Together these used 28 vCPU-minutes."]}}